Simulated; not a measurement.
{"formula": "Sb2Se3", "space_group": "Pnma", "property": "a dopant's or impurity's charge states, levels and formation energy", "of": {"defect": "Er on Sb's site", "site": ["Sb", "4c", 0.0304, 0.25, 0.171]}, "series": ["Guests on Sb's site in Sb2Se3 (Pnma)", "Er on Sb's site in different crystals"], "results": {"r²SCAN+rVV10": {"method": {"name": "r²SCAN+rVV10 supercell at one k-point, searched from several starting structures in PBEsol, corrected for its size, and set against HSE06's band edges, with the energies of the states that are stable or nearly so from a larger supercell of 120 atoms at four k-points, with the 4f electrons of Er held in the core, as many as Er³⁺ has", "program": "VASP 6.6.1 for the supercells and the alignment of the band edges, and our DFT code for the host's permittivities, gap in HSE06 and competing phases, with our own scripts for the search, the relaxations and the size correction", "known_error": "As it's run here, against 16 measured levels of s and p elements on a site (12 in Si or Ge), this method was 0.09 eV off on average, or 7% of the gap (34% at worst), where guessing mid-gap is 31% off. That passed our mark. It gave no value for 2 more. The tests of the method as it's run here weren't blind: the calculation, and our rules for which values count, were refined after results on those cases had been seen, though nothing was fitted to them. Any level at which the 4f shell of Er gains or loses an electron is missing, and so is any charge that needs one. Formation energies were checked only for 8 interstitial 3d metals in Si, and were 0.43 eV (16%) from measured ones on average, and mostly too low.", "formation_energies": "They are VASP's, all raised by 0.04 eV, which is our DFT code's difference from it on single points at a charge of 0, each with its own elements. That is because VASP's PAW files here are lighter."}, "values": {"host_band_gap_in_HSE06_eV": 1.41, "stable_charges": [2, 0, -2], "transition_levels": [{"charges": "+2/0", "above_valence_band_eV": 0.27, "below_conduction_band_eV": 1.14}, {"charges": "0/-2", "above_valence_band_eV": 1.28, "below_conduction_band_eV": 0.13}], "formation_energy_with_fermi_level_at_valence_band_top_eV": {"+2": -4.87, "+1": -4.3, "0": -4.33, "-1": -2.73, "-2": -1.76}, "formation_energy_with_fermi_level_in_mid_gap_eV": -4.33, "growth_for_these_energies": {"chemical_potentials_from_elements_at_0_K_eV": {"Er": 0.0, "Sb": 0.0}}}, "bader_charges": {"method": "Bader's partition of r²SCAN+rVV10's density in our DFT code, on VASP's structures and spins, in units of e. They are usually much smaller than formal charges.", "by_the_cell's_charge": {"+2": {"guest": 1.88, "atom_that_it_replaces": 1.01, "nearest_neighbours": [{"element": "Se", "count": 7, "mean_charge": -0.68, "in_the_perfect_crystal": -0.67}]}, "0": {"guest": 1.89, "atom_that_it_replaces": 1.01, "nearest_neighbours": [{"element": "Se", "count": 7, "mean_charge": -0.8, "in_the_perfect_crystal": -0.67}]}, "−2": {"guest": 1.86, "atom_that_it_replaces": 1.01, "nearest_neighbours": [{"element": "Se", "count": 6, "mean_charge": -0.83, "in_the_perfect_crystal": -0.68}]}}}, "second_code": {"method": "Our DFT code repeated the stable states in r²SCAN+rVV10 as single points on VASP's structures and spins, with its own PAW files and its own energies of the elements. It then searched each for a lower electronic state, with the spin free and the atoms held. The structures, the band edges, any change in a larger supercell and any hydrogen-like estimate are taken from the first calculation, so those aren't checked.", "levels_above_valence_band": {"(+2/0)": {"VASP_eV": 0.27, "dft_eV": 0.28, "difference_as_percent_of_the_gap": 0.8}, "(0/−2)": {"VASP_eV": 1.28, "dft_eV": 1.3, "difference_as_percent_of_the_gap": 1.5}}, "formation_energy_from_the_elements_in_mid_gap": {"VASP_eV": -4.36, "dft_eV": -4.33, "difference_as_percent": 0.8}, "search_by_charge": {"+2": "It found no state more than 0.05 eV lower.", "0": "It found no state more than 0.05 eV lower.", "−2": "It found no state more than 0.05 eV lower."}}}, "HSE06": {"method": {"name": "HSE06 supercell at one k-point, with the atoms relaxed from where r²SCAN+rVV10 left them after a search in PBEsol, and also from where the other hybrid did, and corrected for its size, with r²SCAN+rVV10's changes of energy in a larger supercell of 120 atoms at four k-points, with the 4f electrons of Er held in the core, as many as Er³⁺ has", "program": "Our DFT code, after the semilocal runs in VASP 6.6.1, with our own scripts for the search, the relaxations and the size correction", "known_error": "As it's run here, against 18 measured levels of s and p elements on a site (13 in Si or Ge), this method was 0.08 eV off on average, or 9% of the gap (36% at worst), and mostly too high, where guessing mid-gap is 32% off. That passed our mark. The tests of the method as it's run here weren't blind: the calculation, and our rules for which values count, were refined after results on those cases had been seen, though nothing was fitted to them. Any level at which the 4f shell of Er gains or loses an electron is missing, and so is any charge that needs one."}, "values": {"host_band_gap_eV": 1.44, "stable_charges": [2, 0, -2], "transition_levels": [{"charges": "+2/0", "above_valence_band_eV": 0.33, "below_conduction_band_eV": 1.11}, {"charges": "0/-2", "above_valence_band_eV": 1.37, "below_conduction_band_eV": 0.07}]}}, "DD-RSH-CAM": {"method": {"name": "DD-RSH-CAM supercell at one k-point, with the atoms relaxed from where r²SCAN+rVV10 left them after a search in PBEsol, and also from where the other hybrid did, and corrected for its size, with r²SCAN+rVV10's changes of energy in a larger supercell of 120 atoms at four k-points, with the 4f electrons of Er held in the core, as many as Er³⁺ has", "program": "Our DFT code, after the semilocal runs in VASP 6.6.1, with our own scripts for the search, the relaxations and the size correction", "known_error": "As it's run here, against 16 measured levels of s and p elements on a site (13 in Si or Ge), this method was 0.10 eV off on average, or 10% of the gap (42% at worst), and mostly too high, where guessing mid-gap is 31% off. That passed our mark. It gave no value for 2 more. The tests of the method as it's run here weren't blind: the calculation, and our rules for which values count, were refined after results on those cases had been seen, though nothing was fitted to them. Any level at which the 4f shell of Er gains or loses an electron is missing, and so is any charge that needs one."}, "values": {"host_band_gap_eV": 1.37, "stable_charges": [2, 0, -2], "transition_levels": [{"charges": "+2/0", "above_valence_band_eV": 0.29, "below_conduction_band_eV": 1.08}, {"charges": "0/-2", "above_valence_band_eV": 1.33, "below_conduction_band_eV": 0.04}]}}}, "agreement": "The functionals r²SCAN+rVV10, HSE06 and DD-RSH-CAM agree that this defect can turn positive (a donor level) or negative (an acceptor level), and that it is stable at a charge of +2, 0 and −2. A level counts here however deep it is, and needn't dope the crystal. Of the levels that can be compared, (0/−2) differs most: r²SCAN+rVV10, HSE06 and DD-RSH-CAM put it 91%, 95% and 97% of the way up their gaps, and differ by 6% of the gap. These results aren't independent: the hybrids start from r²SCAN+rVV10's structures and spins, or from each other's, and try no other charge, and r²SCAN+rVV10 takes HSE06's band edges.", "formation_energy_from_the_elements_in_mid_gap": {"about": "The guest comes from its element at 0 K, and any atom that it replaces returns to its own, so no compound limits their chemical potentials. The Fermi level is in the middle of HSE06's gap, and each method has its own lowest charge there. The elements have r²SCAN's structures and magnetic orders in each method, but for weak moments and moves worth under 0.05 eV, and any change that r²SCAN found in a larger supercell is added in each. Unless it's noted otherwise, the r²SCAN and rev-vdW-DF2 values are VASP's, shifted by our DFT code's difference from it on single points in r²SCAN. The HSE06 value comes from the same code and supercells as its levels, with no dispersion forces. The rev-vdW-DF2 value comes from single points in VASP on r²SCAN's structures and spins, at each charge within 0.5 eV of the lowest in r²SCAN. HSE06's and rev-vdW-DF2's formation energies haven't been checked against measurements. The 4f electrons of Er are held in the core, in the metal too, which may move all these values alike by some tenths of an eV.", "r²SCAN+rVV10": {"program": "VASP, shifted towards our DFT code", "charge": 0, "energy_eV": -4.33}, "HSE06": {"program": "our DFT code", "charge": 0, "energy_eV": -4.3, "by_charge_with_fermi_level_at_valence_band_top_eV": {"+2": -4.96, "0": -4.3, "−2": -1.56}}, "rev-vdW-DF2": {"program": "VASP, shifted towards our DFT code", "charge": 0, "energy_eV": -3.77}, "agreement": {"on_the_sign": "they agree", "spread_eV": 0.56, "spread_as_percent_of_the_mean_size": 14}}, "explaining_quantities": {"about": "These are for the first supercell, and the charges that came out stable, except those whose energy is only an estimate. Each functional relaxes from the last one's structure, and stops once it's predicted to gain under 8 meV more (16 in r²SCAN, after its first step), so distances may be a few hundredths of an Å off its own minimum, or still the last one's. One k-point can split bonds that should be equal, by as much as 6% for a soft centre in a narrow gap, and so a splitting of that size doesn't show a real distortion. A guest's move off its site may be false too. Orbitals are Kohn–Sham ones at the supercell's one k-point, which misses the band edges, and count from that functional's own valence-band top with no correction for the cell's charge, so they aren't transition levels. The nearest atoms needn't all be bonded.", "host_band_edges_on_r²SCAN+rVV10's_structure_with_the_mean_potentials_aligned": {"r²SCAN+rVV10": {"valence_band_top_eV": 0.0, "conduction_band_bottom_eV": 1.09}, "HSE06": {"valence_band_top_eV": -0.21, "conduction_band_bottom_eV": 1.21}}, "host_static_permittivity_in_r²SCAN_principal_values": [12.8, 101.4, 108.6], "r²SCAN+rVV10": {"moments_and_shares": "within VASP's atomic spheres", "nearest_atoms_of_the_replaced_atom_Å": {"Se": [2.67, 2.68, 2.69, 3.2, 3.22, 3.25]}, "by_charge": {"+2": {"nearest_atoms_Å": {"Se": [2.83, 2.86, 2.86, 2.91, 2.93, 2.98, 3.04]}, "guest_off_its_site_Å": 0.7, "largest_move_of_a_host_atom_Å": 0.82, "the_cell's_moment_μB": 0, "highest_filled_orbital": {"eV": -0.11, "percent_on_the_guest": 0}, "lowest_empty_orbital": {"eV": 1.14, "percent_on_the_guest": 1}}, "0": {"nearest_atoms_Å": {"Se": [2.84, 2.85, 2.86, 2.93, 2.94, 2.97, 3.4]}, "guest_off_its_site_Å": 0.36, "largest_move_of_a_host_atom_Å": 0.18, "the_cell's_moment_μB": 0, "highest_filled_orbital": {"eV": -0.07, "percent_on_the_guest": 1}, "lowest_empty_orbital": {"eV": 1.38, "percent_on_the_guest": 2}}, "-2": {"nearest_atoms_Å": {"Se": [2.8, 2.83, 2.84, 2.84, 2.87, 2.91]}, "guest_off_its_site_Å": 0.33, "largest_move_of_a_host_atom_Å": 0.77, "the_cell's_moment_μB": 0, "highest_filled_orbital": {"eV": 0.49, "percent_on_the_guest": 1}, "lowest_empty_orbital": {"eV": 1.39, "percent_on_the_guest": 1}}}}, "HSE06": {"moments_and_shares": "Hirshfeld's and Voronoi's, in our DFT code", "nearest_atoms_of_the_replaced_atom_Å": {"Se": [2.64, 2.66, 2.67, 3.21, 3.25, 3.26]}, "by_charge": {"+2": {"nearest_atoms_Å": {"Se": [2.85, 2.87, 2.88, 2.93, 2.94, 2.98, 3.06]}, "guest_off_its_site_Å": 0.72, "largest_move_of_a_host_atom_Å": 0.86, "the_cell's_moment_μB": 0, "highest_filled_orbital": {"eV": -0.1, "percent_on_the_guest": 0}, "lowest_empty_orbital": {"eV": 1.61, "percent_on_the_guest": 1}}, "0": {"nearest_atoms_Å": {"Se": [2.85, 2.86, 2.88, 2.93, 2.94, 2.99, 3.45]}, "guest_off_its_site_Å": 0.37, "largest_move_of_a_host_atom_Å": 0.18, "the_cell's_moment_μB": 0, "highest_filled_orbital": {"eV": -0.08, "percent_on_the_guest": 0}, "lowest_empty_orbital": {"eV": 1.81, "percent_on_the_guest": 0}}, "-2": {"nearest_atoms_Å": {"Se": [2.8, 2.81, 2.82, 2.88, 2.91, 2.93]}, "guest_off_its_site_Å": 0.41, "largest_move_of_a_host_atom_Å": 1.02, "the_cell's_moment_μB": 0, "highest_filled_orbital": {"eV": 0.36, "percent_on_the_guest": 0}, "lowest_empty_orbital": {"eV": 1.77, "percent_on_the_guest": 0}}}}, "DD-RSH-CAM": {"moments_and_shares": "Hirshfeld's and Voronoi's, in our DFT code", "nearest_atoms_of_the_replaced_atom_Å": {"Se": [2.66, 2.67, 2.68, 3.21, 3.25, 3.25]}, "by_charge": {"+2": {"nearest_atoms_Å": {"Se": [2.85, 2.88, 2.89, 2.93, 2.95, 2.98, 3.06]}, "guest_off_its_site_Å": 0.71, "largest_move_of_a_host_atom_Å": 0.85, "the_cell's_moment_μB": 0, "highest_filled_orbital": {"eV": -0.11, "percent_on_the_guest": 0}, "lowest_empty_orbital": {"eV": 1.52, "percent_on_the_guest": 1}}, "0": {"nearest_atoms_Å": {"Se": [2.86, 2.87, 2.89, 2.94, 2.95, 2.98, 3.42]}, "guest_off_its_site_Å": 0.37, "largest_move_of_a_host_atom_Å": 0.17, "the_cell's_moment_μB": 0, "highest_filled_orbital": {"eV": -0.08, "percent_on_the_guest": 0}, "lowest_empty_orbital": {"eV": 1.73, "percent_on_the_guest": 0}}, "-2": {"nearest_atoms_Å": {"Se": [2.82, 2.84, 2.85, 2.88, 2.9, 2.94]}, "guest_off_its_site_Å": 0.35, "largest_move_of_a_host_atom_Å": 0.81, "the_cell's_moment_μB": 0, "highest_filled_orbital": {"eV": 0.53, "percent_on_the_guest": 0}, "lowest_empty_orbital": {"eV": 1.7, "percent_on_the_guest": 0}}}}}, "structure": {"host": {"relaxed_in": "r²SCAN+rVV10", "relaxed_by": "our DFT code", "cell": {"a": 12.011, "b": 3.989, "c": 11.609}, "sites": [["Sb", "4c", 0.0304, 0.25, 0.171], ["Sb", "4c", 0.3552, 0.25, 0.9615], ["Se", "4c", 0.0531, 0.25, 0.6286], ["Se", "4c", 0.2104, 0.25, 0.3061], ["Se", "4c", 0.3721, 0.25, 0.5542]], "starting_structure": "a measured one from the Crystallography Open Database"}, "defect_in_r²SCAN+rVV10": {"supercell_vectors_Å": [[0.0, 0.0, -11.609], [0.0, -11.966, 0.0], [-12.011, 0.0, 0.0]], "the_16_nearest_atoms_from_the_guest_by_charge_Å": {"+2": [["Se", 1.87, -1.87, -1.01], ["Se", -0.39, 1.86, 2.14], ["Se", 1.65, 1.92, -1.34], ["Se", -1.14, -0.1, -2.67], ["Se", 2.73, -0.64, 0.85], ["Se", -0.38, -2.04, 2.14], ["Se", -3.04, -0.09, 0.11], ["Sb", 0.54, 3.94, -0.13], ["Sb", 0.57, -4.12, 0.11], ["Sb", 0.12, 1.93, -3.82], ["Sb", 2.02, -2.11, 3.16], ["Sb", 1.94, 2.04, 3.28], ["Sb", -1.5, -0.02, 4.3], ["Sb", -3.95, 1.93, -1.72], ["Sb", 0.1, -2.04, -4.29], ["Sb", -3.9, -2.11, -1.75]], "0": [["Se", 1.43, 2.02, -1.4], ["Se", 2.49, 0.0, 1.37], ["Se", 1.43, -2.04, -1.41], ["Se", -0.65, -1.92, 2.12], ["Se", -0.64, 1.95, 2.1], ["Se", -1.47, 0.02, -2.58], ["Se", -3.4, 0.02, 0.17], ["Sb", 0.33, 4.02, -0.14], ["Sb", 0.32, -4.03, -0.17], ["Sb", 1.77, 1.92, 3.14], ["Sb", 1.76, -1.95, 3.14], ["Sb", -0.27, -1.97, -4.0], ["Sb", -0.27, 2.05, -3.98], ["Sb", -1.73, 0.04, 4.27], ["Sb", 4.26, 0.0, -2.49], ["Se", 2.48, -4.02, 1.45]], "-2": [["Se", 2.49, 0.01, 1.26], ["Se", -0.7, -1.95, 1.93], ["Se", -0.69, 2.0, 1.9], ["Se", 1.42, 1.99, -1.45], ["Se", 1.43, -1.99, -1.5], ["Se", -1.65, 0.0, -2.4], ["Se", -3.58, 0.05, 0.13], ["Sb", 1.69, 1.99, 2.99], ["Sb", 1.69, -1.96, 3.01], ["Sb", 0.2, -4.01, -0.27], ["Sb", 0.03, 1.56, -3.76], ["Sb", 0.18, 4.08, -0.25], ["Sb", 0.01, -1.55, -3.88], ["Sb", -1.88, 0.07, 4.23], ["Se", 2.42, -4.03, 1.26], ["Se", 0.66, 0.04, 4.84]]}}}, "notes": {"on all the methods": ["Charges from +2 to −2 were calculated, in a supercell of 60 atoms whose images lie 11.6 Å apart. There, at one mean-value k-point, away from Γ, VASP relaxed 95 defect structures with PBEsol, and then, with r²SCAN+rVV10, the best at each charge that the defect held. A relaxation stops, often at its first step in the second functional, once it is predicted to gain under 4 meV more in the first or 8 meV in the second (16 after its first step), and that gain is counted. One that runs out of steps may have up to 50 meV left. The size correction (after Kumagai and Oba) uses a static permittivity of 13 to 109 by axis. Of the structures in PBEsol, 28 began from random distortions on the reported site, at charges of +2, +1, 0, −1 and −2. Where PBEsol left other forms near the best there, the lowest few were relaxed in r²SCAN+rVV10 too. Last, six in PBEsol began from the best structure of a nearby charge. That stage found no clearly lower state that is counted. Each of two sites of Sb had its own search through the charges. The numbers here are for the site Sb1, on which the defect costs least in r²SCAN+rVV10, to within 0.1 eV, in mid-gap.", "The levels on the other site are only for information, and are from r²SCAN+rVV10's energies in the first supercell, counted from HSE06's valence-band top. On Sb2 it costs 0.10 eV more in mid-gap, and has (+2/0) at 0.27 eV.", "An electron that might trap itself beside it wasn't sought.", "This Er has its usual valence at a charge of 0, so at −2 the last electrons may be trapped on the host's atoms beside it.", "This Er has no valence electron left to give once the defect's charge is 0, so at +2 the further holes are on the host's atoms.", "Only the nearest neighbours are listed, so longer bonds may be left out.", "An element's sites are numbered in the order in which the structure lists them.", "Every value leaves out spin–orbit coupling, which in r²SCAN+rVV10 narrows the host's gap by 0.09 eV (8%).", "The host was relaxed with its symmetry kept. On a coarser k-mesh that both codes took, VASP's gap with the supercell's PAW files differs from our DFT code's in HSE06 by −0.030 eV (−2.1%), and in DD-RSH-CAM by −0.054 eV (−4.0%). The conduction-band bottom is set by our DFT code's gap, so depths below it from VASP's cells would change by as much against VASP's own.", "DD-RSH-CAM's share of exact exchange comes from the electronic permittivity in r²SCAN, and wasn't made self-consistent. Fitted to the screening in the random-phase approximation on r²SCAN's bands, its inverse range is 1.19 Å⁻¹.", "The search can still miss a lower structure. In 91 settled defects of a random sample, twelve further random starting structures at each charge that they held lowered the least energy at some Fermi level by over 0.1 eV in 11, in r²SCAN's first supercell. The median of those falls was 0.4 eV (17% of the gap), and the largest 1.9 eV. Counting unstable charges too, 27 of 424 states fell by over 0.1 eV. This record's values include no such further random structures.", "To scale any error here, 0.1 eV is 7.1% of this crystal's gap in HSE06. The tests and other runs of ours that the methods' notes cite mostly used earlier builds of the programs."], "on r²SCAN+rVV10": ["Aligned by the mean electrostatic potential, HSE06's valence-band top lies 0.21 eV below r²SCAN+rVV10's, and its conduction-band bottom 0.12 eV above r²SCAN+rVV10's, whose gap is 1.09 eV with the supercell's settings. Unless it is said below, a deep level stays put while those edges move, so its depth changes by that edge's shift.", "With r²SCAN+rVV10, VASP also relaxed the states that are stable or nearly so in a larger supercell, of 120 atoms whose images lie 16.7 Å apart, and corrected them likewise. That changed their energies by +0.05 eV at +2, −0.05 eV at +1, −0.04 eV at 0, −0.04 eV at −1 and −0.04 eV at −2. In that cell they and the perfect crystal were last relaxed with four k-points in place of one, which by itself changed their energies by up to 0.03 eV, except that a state with a trapped or a widely spread carrier kept one, and takes that change from a state without it. The results include those changes, while the structures and the relaxation that follows a capture are the first cell's. Any other charge takes the change of the nearest one that was repeated. Counting from the valence-band top, the first cell alone gave (+2/0) at 0.31 eV; (0/−2) at 1.28 eV.", "The level (+2/0) takes more than one electron at once (negative U), and there the charge +1 lies 0.30 eV higher. The level (0/−2) takes more than one electron at once (negative U), and there the charge −1 lies 0.32 eV higher.", "At a charge of 0, it has 7 Se at 2.84 to 3.40 Å, where Sb had 6 Se at 2.67 to 3.23 Å, and lies 0.4 Å off the site. At a charge of +2, it has 7 Se at 2.83 to 3.04 Å, where Sb had 6 Se at 2.67 to 3.23 Å, and lies 0.7 Å off the site, and one Se atom has moved 0.8 Å off its site, and two Se have formed a bond of 2.39 Å. At a charge of −2, it has 6 Se at 2.80 to 2.91 Å, where Sb had 6 Se at 2.67 to 3.23 Å, and lies 0.3 Å off the site, and 2 Sb atoms have moved 0.6 to 0.8 Å towards the defect's site.", "The following capture's numbers are only for information, and aren't settled, since a carrier has a wide orbital, which so small a cell confines. At a charge of +2 the defect can capture an electron from the conduction-band bottom, which frees 0.84 eV. The atoms then move, by 11.7 amu^½ Å in mass-weighted distance. Any error in HSE06's gap passes into these energies. This capture is at the level (+2/+1), 0.57 eV above the valence-band top and 0.84 eV below the conduction-band bottom. That isn't among the levels above, since the state at a charge of +1 misses being stable by 0.30 eV where it comes nearest. In that state, with one unpaired electron and 47% of the atoms' spin on seven Se, it has 7 Se at 2.86 to 3.26 Å, where Sb had 6 Se at 2.67 to 3.23 Å, and lies 0.5 Å off the site.", "The 4f electrons of Er are held in the core, so any band edge, level or trapping that they would bring is left out. That near the valence-band top, and at so high a charge, (+2/0) may not lie in the gap at all, given the error of the correction for the cell's size. That near the conduction-band bottom, and at so high a charge, (0/−2) may not lie in the gap at all, given the error of the correction for the cell's size.", "The formation energies count from the elements at 0 K, and not from a real growth, since a compound that limits that is held out so that predictions can be checked on it. So they don't tell how readily the defect forms, and may be below zero."], "on HSE06": ["Our DFT code then relaxed the perfect cell and six of the defect's structures in HSE06, on the same lattice but without dispersion forces. The perfect cell's atoms moved by up to 0.03 Å, which gained 0.14 eV, and the defect's structures were given the same moves beforehand. The valence-band top and the gap of 1.44 eV are HSE06's by our DFT code for the crystal's own cell, whose atoms were relaxed likewise, but on a k-mesh and with its symmetry kept. That widened the gap by 0.03 eV.", "At each structure's end our DFT code searched for a lower electronic state, with the net spin free. The atoms were held in that search, so it can miss a state that is lower only once they have moved. For the states that count it found none more than 0.03 eV lower.", "At a charge of −2 the defect was also relaxed from the structure and spin that it has in DD-RSH-CAM, which gave no clearly lower state that it holds tightly.", "With r²SCAN+rVV10, VASP also relaxed the states that are stable or nearly so in a larger supercell, of 120 atoms whose images lie 16.7 Å apart, and corrected them likewise. That changed their energies by +0.05 eV at +2, −0.05 eV at +1, −0.04 eV at 0, −0.04 eV at −1 and −0.04 eV at −2. In that cell they and the perfect crystal were last relaxed with four k-points in place of one, which by itself changed their energies by up to 0.03 eV, except that a state with a trapped or a widely spread carrier kept one, and takes that change from a state without it. HSE06 wasn't run in that cell, and its energies at those charges are given the same changes. Any other charge takes the change of the nearest one that was repeated.", "As the Fermi level rises through the gap, the defect's charge goes from +2 to 0, then −2. (+2/0) lies 0.33 eV above the valence-band top and 1.11 eV below the conduction-band bottom. It takes more than one electron at once (negative U), and there the charge +1 lies 0.27 eV higher. (0/−2) lies 1.37 eV above the valence-band top and 0.07 eV below the conduction-band bottom. It takes more than one electron at once (negative U), and there the charge −1 lies 0.27 eV higher.", "Counting from the valence-band top, the study from r²SCAN+rVV10's energies, in HSE06's gap of 1.41 eV on r²SCAN's structure, has (+2/0) at 0.27 eV; (0/−2) at 1.28 eV.", "At a charge of 0, it has 7 Se at 2.85 to 3.45 Å, where Sb had 3 Se at 2.64 to 2.67 Å, and lies 0.4 Å off the site. At a charge of +2, it has 7 Se at 2.85 to 3.06 Å, where Sb had 3 Se at 2.64 to 2.67 Å, and lies 0.7 Å off the site, and one Se atom has moved 0.9 Å off its site, and two Se have formed a bond of 2.37 Å. At a charge of −2, it has 6 Se at 2.80 to 2.93 Å, where Sb had 3 Se at 2.64 to 2.67 Å, and lies 0.4 Å off the site, and 2 Sb atoms have moved 0.9 to 1.0 Å towards the defect's site.", "The defect's own relaxation in HSE06 gained 0.03 eV at +2, 0.02 eV at +1, 0.02 eV at 0, 0.04 eV at −1 and 0.11 eV at −2.", "The following capture's numbers are only for information, and aren't settled, since one of its two states isn't counted as stable. At a charge of +2 the defect can capture an electron from the conduction-band bottom, which frees 0.84 eV. The atoms then move, by 12.1 amu^½ Å in mass-weighted distance, and give 0.91 eV to phonons, which is more than that, so it gives off no light. Of that relaxation, 0.08 eV is the correction for the cell's size, mostly for the ions' polarisation beyond it. The motion and its forces are only those within the cell. By the forces that set off that motion, the phonons' mean energy is 9 meV, and so the Huang–Rhys factor is 98. The two states' parabolas cross 0.00 eV up, which is the classical barrier to capture without light. Any error in HSE06's gap passes into these energies. This capture is at the level (+2/+1), 0.60 eV above the valence-band top and 0.84 eV below the conduction-band bottom. That isn't among the levels above, since the state at a charge of +1 misses being stable by 0.27 eV where it comes nearest. In that state, with one unpaired electron, it has 7 Se at 2.88 to 3.29 Å, where Sb had 3 Se at 2.64 to 2.67 Å, and lies 0.5 Å off the site.", "The 4f electrons of Er are held in the core, so any band edge, level or trapping that they would bring is left out. That near the conduction-band bottom, and at so high a charge, (0/−2) may not lie in the gap at all, given the error of the correction for the cell's size."], "on DD-RSH-CAM": ["Our DFT code then relaxed the perfect cell and six of the defect's structures in DD-RSH-CAM, on the same lattice but without dispersion forces. The perfect cell's atoms moved by up to 0.03 Å, which gained 0.07 eV, and the defect's structures were given the same moves beforehand. The valence-band top and the gap of 1.37 eV are DD-RSH-CAM's by our DFT code for the crystal's own cell, whose atoms were relaxed likewise, but on a k-mesh and with its symmetry kept. That widened the gap by 0.02 eV. DD-RSH-CAM's share of exact exchange falls from 100% at short range to 7% at long range, which is the inverse of the crystal's electronic permittivity, and is half way between at 0.4 Å.", "At each structure's end our DFT code searched for a lower electronic state, with the net spin free. The atoms were held in that search, so it can miss a state that is lower only once they have moved. For the states that count it found none more than 0.03 eV lower.", "At a charge of −2 the defect was also relaxed from the structure and spin that it has in HSE06, which gave no clearly lower state that it holds tightly.", "With r²SCAN+rVV10, VASP also relaxed the states that are stable or nearly so in a larger supercell, of 120 atoms whose images lie 16.7 Å apart, and corrected them likewise. That changed their energies by +0.05 eV at +2, −0.05 eV at +1, −0.04 eV at 0, −0.04 eV at −1 and −0.04 eV at −2. In that cell they and the perfect crystal were last relaxed with four k-points in place of one, which by itself changed their energies by up to 0.03 eV, except that a state with a trapped or a widely spread carrier kept one, and takes that change from a state without it. DD-RSH-CAM wasn't run in that cell, and its energies at those charges are given the same changes. Any other charge takes the change of the nearest one that was repeated.", "As the Fermi level rises through the gap, the defect's charge goes from +2 to 0, then −2. (+2/0) lies 0.29 eV above the valence-band top and 1.08 eV below the conduction-band bottom. It takes more than one electron at once (negative U), and there the charge +1 lies 0.21 eV higher. (0/−2) lies 1.33 eV above the valence-band top and 0.04 eV below the conduction-band bottom. It takes more than one electron at once (negative U), and there the charge −1 lies 0.21 eV higher.", "Counting from the valence-band top, the study from r²SCAN+rVV10's energies, in HSE06's gap of 1.4 eV, has (+2/0) at 0.27 eV; (0/−2) at 1.28 eV. That puts (+2/0) 1.14 eV and (0/−2) 0.13 eV below HSE06's conduction-band bottom.", "At a charge of 0, it has 7 Se at 2.86 to 3.42 Å, where Sb had 5 Se at 2.65 to 3.23 Å, and lies 0.4 Å off the site. At a charge of +2, it has 7 Se at 2.85 to 3.06 Å, where Sb had 5 Se at 2.65 to 3.23 Å, and lies 0.7 Å off the site, and one Se atom has moved 0.9 Å off its site, and two Se have formed a bond of 2.37 Å. At a charge of −2, it has 6 Se at 2.82 to 2.94 Å, where Sb had 5 Se at 2.65 to 3.23 Å, and lies 0.3 Å off the site, and 2 Sb atoms have moved 0.6 to 0.8 Å towards the defect's site.", "The defect's own relaxation in DD-RSH-CAM gained 0.03 eV at +2, 0.02 eV at +1, 0.02 eV at 0, 0.02 eV at −1 and 0.04 eV at −2.", "The following capture's numbers are only for information, and aren't settled, since one of its two states isn't counted as stable. At a charge of +2 the defect can capture an electron from the conduction-band bottom, which frees 0.87 eV. The atoms then move, by 12.1 amu^½ Å in mass-weighted distance, and give 0.89 eV to phonons, which is more than that, so it gives off no light. Of that relaxation, 0.08 eV is the correction for the cell's size, mostly for the ions' polarisation beyond it. The motion and its forces are only those within the cell. By the forces that set off that motion, the phonons' mean energy is 8 meV, and so the Huang–Rhys factor is 105. The two states' parabolas cross 0.00 eV up, which is the classical barrier to capture without light. Any error in DD-RSH-CAM's gap passes into these energies. This capture is at the level (+2/+1), 0.51 eV above the valence-band top and 0.87 eV below the conduction-band bottom. That isn't among the levels above, since the state at a charge of +1 misses being stable by 0.21 eV where it comes nearest. In that state, with one unpaired electron, it has 7 Se at 2.88 to 3.28 Å, where Sb had 5 Se at 2.65 to 3.23 Å, and lies 0.5 Å off the site.", "The 4f electrons of Er are held in the core, so any band edge, level or trapping that they would bring is left out. That near the valence-band top, and at so high a charge, (+2/0) may not lie in the gap at all, given the error of the correction for the cell's size. That near the conduction-band bottom, and at so high a charge, (0/−2) may not lie in the gap at all, given the error of the correction for the cell's size."]}, "run_times": ["HSE06 single point, with a search for lower states, in our DFT code, 2 runs (60 atoms): 14 to 17 s each on one H200.", "HSE06 relaxation, with a search for lower states, in our DFT code, 7 runs (60 atoms): 15 to 49 s each on one H200.", "HSE06 band edges of the host in our DFT code, 2 runs (20 atoms): 49 to 67 s each on 16 vCPUs (AMD EPYC).", "HSE06 relaxation of the host's own cell in our DFT code (20 atoms): 90 s on 8 vCPUs (AMD EPYC).", "DD-RSH-CAM single point, with a search for lower states, in our DFT code, 2 runs (60 atoms): 21 to 31 s each on one H200.", "DD-RSH-CAM relaxation, with a search for lower states, in our DFT code, 7 runs (60 atoms): 22 to 59 s each on one H200.", "DD-RSH-CAM band edges of the host in our DFT code, 2 runs (20 atoms): 55 to 74 s each on 16 vCPUs (AMD EPYC).", "DD-RSH-CAM relaxation of the host's own cell in our DFT code (20 atoms): 147 s on 8 vCPUs (AMD EPYC).", "HSE06 single point of a reference in our DFT code, 2 runs (2 atoms): 21 to 24 s each on 8 vCPUs (AMD EPYC).", "r²SCAN+rVV10 single point, with a search for lower states, in our DFT code, 4 runs (60 atoms): 58 to 84 s each on 8 vCPUs (AMD EPYC).", "r²SCAN+rVV10 single point of a reference in our DFT code, 2 runs (2 atoms): 4 to 5 s each on 8 vCPUs (AMD EPYC)."]}